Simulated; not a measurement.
{"formula": "Ti3Te", "space_group": "I-4", "property": "surface energy and work function", "of": {"face": "(1 0 0)", "termination": "Ti, with Te at 0.11 Å beneath it as cut"}, "method": {"name": "r²SCAN on a slab", "program": "dft", "known_error": "In our r²SCAN tests on four faces of Fe and Ni, work functions were 0.25 to 1.0 eV too low, and Fe's mean surface energy matched measurement; other magnets' are untested."}, "notes": ["The slab was started in the crystal's magnetic order, and no other was tried at the face.", "The surface stress is rough: in our test on one face of a metal, it went from 0.8 to 1.9 N/m with the mesh and the thickness.", "The cut breaks 28.5 Ti–Ti (2.71 to 3.36 Å) and 14.3 Ti–Te (2.72 to 2.83 Å) bonds per nm², for the two new faces together.", "The slab is bare and stoichiometric. A learned potential (PET-OMat) chose its cut and starting positions, from which r²SCAN relaxed it. A reconstruction may have been missed, and no other thickness was tried.", "The values leave out spin–orbit coupling."], "caution": "Some of these results are doubtful; see the notes after them.", "structure": {"cell": {"a": 10.48, "c": 5.353}, "sites": [["Ti", "8g", 0.0132, 0.1478, 0.235], ["Ti", "8g", 0.083, 0.5991, 0.0559], ["Ti", "8g", 0.1924, 0.7152, 0.4705], ["Te", "8g", 0.0238, 0.2147, 0.734]], "relaxed_in": "r²SCAN", "starting_structure": "a guess, made by putting other elements into another crystal's structure, and relaxing or resizing it with learned potentials", "slab": {"atoms": 32, "thickness_A": 10.5, "surface_cell": {"a": 5.35, "b": 10.48, "gamma": 90.0}}}, "values": {"surface_energy_J_per_m2": 1.49, "work_function_eV": 3.42, "tensile_surface_stress_averaged_over_directions_N_per_m": -0.4, "outer_atoms_move_out_from_slab_middle_A": {"Ti": -0.43}}, "ground_state": {"method": "r²SCAN", "program": "dft", "energy_above_hull_meV_per_atom": 24, "magnetic_order": "ferromagnetic", "kind_of_order_is_decided_in_this_method": false}, "notes_on_the_results": {"notes": ["Those differ slightly, which adds to the error of any difference between the runs, and can by itself fail a check.", "The remaining notes are on the crystal's structure and ground state.", "The magnetic order is undecided, since the lowest states are too close to rank with confidence. DFT often gives a metal weak moments that the real one lacks, so this one's may not be real."]}, "run_times": {"this_property": ["The learned potential PET-OMat, first guess at the structure, which DFT may not use (16 atoms): 7 s on 4 vCPUs (AMD EPYC).", "The learned potential PET-OMat, screening and relaxations of candidate slabs, 3 runs (at most 96 atoms): from 2.3 min (1 face) to 3.9 min (14 faces) on 16 vCPUs, summing to 8.8 min.", "r²SCAN relaxation in a fixed cell, with its SCF unconverged (32 atoms, 49 k-points, spin-polarised, cell with vacuum): 37 min on 16 vCPUs (Intel Xeon).", "r²SCAN relaxation in a fixed cell (32 atoms, 49 k-points, spin-polarised, cell with vacuum, 9 steps): 2.5 h on 32 vCPUs (Intel Xeon).", "r²SCAN relaxation in a fixed cell (32 atoms, 28 k-points, spin-polarised, cell with vacuum, 8 steps): 42 min on 16 vCPUs (Intel Xeon).", "r²SCAN single point, 10 runs (spin-polarised): from 5.5 min (32 atoms, 121 k-points, cell with vacuum) to 16 min (48 atoms, 49 k-points, cell with vacuum) on 16 vCPUs (Intel Xeon), summing to 89 min.", "r²SCAN relaxation in a fixed cell, 2 runs (48 atoms, 25 k-points, spin-polarised, cell with vacuum, 6 steps): 14 to 18 min each on 16 vCPUs (Intel Xeon).", "Together these used 137 vCPU-hours.", "These runs were for 4 cuts of its faces together."]}}